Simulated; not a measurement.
{"formula": "Ba2Au2Ge", "space_group": "C2/m", "property": "relaxed structure and formation energy", "method": {"name": "r²SCAN", "program": "dft", "known_error": "On alloys and other crystals with few anions or none in our tests, it missed measured formation enthalpies by 0.05 eV per atom and volumes by 1.5% on average. Its competing phases and elements may have used any of our builds. Put on one zero, their energies agreed within 0.13 meV per atom in nine of ten, but about one magnetic run in fifty ended in another state."}, "notes": ["A learned potential took the relaxation's first steps, and DFT finished it. No distortion of lower symmetry was looked for, except any that an order of spins or orbitals brings, so the crystal may be unstable against one.", "The values with spin–orbit coupling rest on a further run, with no atom moved. All the others leave it out.", "The hull is built from a list of measured and predicted phases of these elements, in the same method. Most of those were relaxed by a learned potential and then loosely by DFT, which in a few left the potential's cell as it was.", "In our tests the cohesive energies of 22 transition metals missed by 0.4 eV per atom on average, and a compound carries its elements' errors in proportion.", "The states at the Fermi level are averaged over about 0.1 eV.", "A label such as Ba1 counts that element's sites, in the structure's order.", "The formation energy is relative to bcc Ba, fcc Au and diamond Ge.", "Our list of phases has no other structure of this formula, so none was compared."], "structure": {"cell": {"a": 12.234, "b": 4.536, "c": 12.269, "beta": 115.02}, "sites": [["Ba", "4i", 0.0941, 0, 0.3978], ["Ba", "4i", 0.2998, 0, 0.8659], ["Au", "4i", 0.0335, 0, 0.903], ["Au", "4i", 0.3722, 0, 0.3729], ["Ge", "4i", 0.4375, 0, 0.1793]], "relaxed_in": "r²SCAN", "before_relaxation": {"source": "a calculated one from the Alexandria database", "space_group": "C2/m", "cell": {"a": 12.325, "b": 4.586, "c": 12.384, "beta": 115.03}, "sites": [["Ba", "4i", 0.0944, 0, 0.3969], ["Ba", "4i", 0.3016, 0, 0.8658], ["Au", "4i", 0.0352, 0, 0.9035], ["Au", "4i", 0.375, 0, 0.3763], ["Ge", "4i", 0.4338, 0, 0.1794]]}}, "values": {"formation_energy_eV_per_atom": -0.732, "energy_above_hull_meV_per_atom": 46, "cohesive_energy_eV_per_atom": 3.69, "band_gap_eV": 0.0, "states_at_fermi_level_per_eV_per_atom": 0.37, "unenhanced_sommerfeld_coefficient_mJ_per_K2_per_mol_of_atoms": 0.88, "density_g_per_cm3": 7.98, "volume_Å3_per_atom": 30.85, "magnetic_order": "none", "formation_energy_with_spin_orbit_eV_per_atom": -0.731, "band_gap_with_spin_orbit_eV": 0.0, "states_at_fermi_level_with_spin_orbit_per_eV_per_atom": 0.42, "dimensions_of_bonding": 3, "is_polar": false, "nearest_neighbours_Å": {"Au–Ge": 2.57, "Ba–Au": 3.34}, "neighbours": {"Ba1": "6 Au at 3.34 to 3.54 Å, 2 Ge at 3.41 Å and 3 Ba (1 at 4.06 and 2 at 4.23 Å)", "Ba2": "7 Au at 3.47 to 3.60 Å and 4 Ge (1 at 3.48, 1 at 3.49 and 2 at 3.54 Å)", "Au1": "2 Ge at 2.57 Å (124° apart), 1 Au at 2.83 Å and 6 Ba at 3.34 to 3.53 Å", "Au2": "1 Ge at 2.81 Å, 1 Au at 3.35 Å and 7 Ba at 3.45 to 3.60 Å", "Ge": "3 Au (2 at 2.57 and 1 at 2.81 Å) and 6 Ba at 3.41 to 3.54 Å"}, "lowest_mixture_of_other_formulas": [{"formula": "BaAu2", "space_group": "P6/mmm", "share_of_atoms": 0.6, "formation_energy_eV_per_atom": -0.816, "structure_is_from": "the Materials Project"}, {"formula": "BaGe", "space_group": "Cmcm", "share_of_atoms": 0.4, "formation_energy_eV_per_atom": -0.719, "structure_is_from": "the Materials Project"}], "energy_above_that_mixture_meV_per_atom": 46}, "notes_on_the_results": {"notes": ["No lower state came from starting with parallel or opposed spins."]}, "run_times": {"relaxation_and_ground_state": ["The learned potential PET-MAD, first guess at the structure, which DFT may not use (10 atoms): 13 s on 4 vCPUs (AMD EPYC).", "r²SCAN single point, 4 runs (10 atoms): from 13 s (120 k-points, light settings) to 17 s (36 k-points, spin-polarised) on 4 vCPUs (AMD EPYC), summing to 61 s.", "r²SCAN single point, 9 runs: from 9 s (10 atoms, 120 k-points, spin-polarised, light settings) to 33 s (20 atoms, 64 k-points, spin-polarised, light settings) on 16 vCPUs (AMD EPYC), summing to 2.9 min.", "r²SCAN relaxation (10 atoms, 135 k-points, 6 steps): 16 s on 16 vCPUs (AMD EPYC).", "r²SCAN single point with band energies (10 atoms, 180 k-points, bands at 218 k-points): 23 s on 16 vCPUs (AMD EPYC).", "r²SCAN single point with density of states (10 atoms, 100 k-points, 800-point k-mesh for the density of states): 24 s on 16 vCPUs (AMD EPYC).", "r²SCAN+SOC single point with density of states (10 atoms, 100 k-points, 800-point k-mesh for the density of states): 67 s on 16 vCPUs (AMD EPYC).", "Together these used 85 vCPU-minutes."]}}